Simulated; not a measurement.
{"formula": "Mg3InGa12", "space_group": "P4/mmm", "property": "relaxed structure and formation energy", "method": {"name": "r²SCAN", "program": "dft", "known_error": "On alloys and other crystals with few anions or none in our tests, it missed measured formation enthalpies by 0.05 eV per atom and volumes by 1.5% on average. Its competing phases and elements may have used any of our builds. Put on one zero, their energies agreed within 0.13 meV per atom in nine of ten, but about one magnetic run in fifty ended in another state."}, "notes": ["A learned potential took the relaxation's first steps, and DFT finished it. No distortion of lower symmetry was looked for, except any that an order of spins or orbitals brings, so the crystal may be unstable against one.", "The hull is built from a list of measured and predicted phases of these elements, in the same method. Most of those were relaxed by a learned potential and then loosely by DFT, which in a few left the potential's cell as it was.", "The states at the Fermi level are averaged over about 0.1 eV.", "A label such as Mg1 counts that element's sites, in the structure's order.", "The formation energy is relative to hcp Mg, tetragonal In and α-Ga.", "Our list of phases has no other structure of this formula, so none was compared."], "structure": {"cell": {"a": 4.14, "c": 17.171}, "sites": [["Mg", "1a", 0, 0, 0], ["Mg", "2g", 0, 0, 0.2422], ["In", "1b", 0, 0, 0.5], ["Ga", "1c", 0.5, 0.5, 0], ["Ga", "1d", 0.5, 0.5, 0.5], ["Ga", "2h", 0.5, 0.5, 0.242], ["Ga", "4i", 0, 0.5, 0.1214], ["Ga", "4i", 0, 0.5, 0.3645]], "relaxed_in": "r²SCAN", "before_relaxation": {"source": "a calculated one from the Alexandria database", "space_group": "P4/mmm", "cell": {"a": 4.309, "c": 16.484}, "sites": [["Mg", "1a", 0, 0, 0], ["Mg", "2g", 0, 0, 0.2429], ["In", "1b", 0, 0, 0.5], ["Ga", "1c", 0.5, 0.5, 0], ["Ga", "1d", 0.5, 0.5, 0.5], ["Ga", "2h", 0.5, 0.5, 0.2434], ["Ga", "4i", 0, 0.5, 0.1221], ["Ga", "4i", 0, 0.5, 0.3656]]}}, "values": {"formation_energy_eV_per_atom": 0.008, "energy_above_hull_meV_per_atom": 98, "cohesive_energy_eV_per_atom": 2.59, "band_gap_eV": 0.0, "states_at_fermi_level_per_eV_per_atom": 0.33, "unenhanced_sommerfeld_coefficient_mJ_per_K2_per_mol_of_atoms": 0.78, "density_g_per_cm3": 5.78, "volume_Å3_per_atom": 18.39, "magnetic_order": "none", "dimensions_of_bonding": 3, "is_polar": false, "nearest_neighbours_Å": {"Ga–Ga": 2.93, "In–Ga": 2.93, "Mg–Ga": 2.93}, "neighbours": {"Mg1 and Mg2": "12 Ga at 2.93 to 2.95 Å [cuboctahedron]", "In": "12 Ga (4 at 2.93 and 8 at 3.11 Å) [cuboctahedron]", "Ga1, Ga3 and Ga4": "4 Mg at 2.93 to 2.94 Å and 8 Ga at 2.93 to 2.95 Å [cuboctahedron]", "Ga2": "4 In at 2.93 Å and 8 Ga at 3.11 Å [cuboctahedron]", "Ga5": "8 Ga (4 at 2.93, 2 at 2.95 and 2 at 3.11 Å), 2 Mg at 2.95 Å and 2 In at 3.11 Å [cuboctahedron]"}, "lowest_mixture_of_other_formulas": [{"formula": "Mg2Ga5", "space_group": "I4/mmm", "share_of_atoms": 0.656, "formation_energy_eV_per_atom": -0.137, "structure_is_from": "the Materials Project"}, {"formula": "Ga", "share_of_atoms": 0.281}, {"formula": "In", "share_of_atoms": 0.062}], "energy_above_that_mixture_meV_per_atom": 98}, "notes_on_the_results": {"notes": ["The relaxed crystal is itself among the listed phases, one from Alexandria.", "No moments survive from a start with parallel spins."]}, "run_times": {"relaxation_and_ground_state": ["The learned potential PET-MAD, first guess at the structure, which DFT may not use (16 atoms): 15 s on 4 vCPUs (AMD EPYC).", "r²SCAN single point, 3 runs (16 atoms): from 20 s (128 k-points, light settings) to 35 s (128 k-points, spin-polarised, light settings) on 4 vCPUs (Intel Xeon), summing to 82 s.", "r²SCAN relaxation, 3 runs (16 atoms): from 12 s (243 k-points, 7 steps) to 21 s (768 k-points, 5 steps) on 16 vCPUs (AMD EPYC), summing to 47 s.", "r²SCAN single point with band energies (16 atoms, 196 k-points, bands at 102 k-points): 13 s on 16 vCPUs (AMD EPYC).", "Together these used 22 vCPU-minutes."]}}